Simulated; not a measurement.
{"formula": "Mg2CdZnO4", "space_group": "I-42m", "property": "phonon spectrum", "method": {"name": "harmonic phonons by finite displacements in r²SCAN", "program": "The DFT code for the forces and phonopy 4.13 for the interpolation, with our own scripts for the force constants and sums", "known_error": "In our tests of r²SCAN on insulators without moments, the highest optical frequency at Γ, without any longitudinal shift, was typically 1.3% from the measured one (91 crystals) and the entropy at 298 K 1.2% (62), with nine in ten within about 6 and 4%, but one soft polar mode was 30% too low."}, "notes": ["The force constants are from frozen waves at 10 distinct wavevectors, on a superlattice that is at least 13 Å across.", "The LO–TO splitting is from Born charges and ε∞ found by perturbation theory with r²SCAN.", "The optical frequencies at Γ are without the shift of the longitudinal modes.", "The sums over the modes are given whether or not the crystal survives to each temperature, and leave out anharmonicity and thermal expansion.", "An instability between the calculated wavevectors could be missed, as could a weak one to a uniform strain.", "The Debye temperature is that of a Debye spectrum with the same mean frequency, and can lie far from the usual one, which rests on the sound waves.", "The dispersion's lines are in the reciprocal axes of the conventional cell, and run from Γ up to the wave that doubles the primitive cell. A point with * is interpolated, which is least sure for the lowest branches, and can make a real mode imaginary. At ζ = 0 the longitudinal modes have their shift for that direction.", "Wavevectors q are in the reciprocal axes of the conventional cell.", "The remaining notes are on the crystal's structure and ground state.", "The gap of an oxide of Zn, Cd, In or tetravalent Sn in r²SCAN is often half the real one."], "values": {"has_imaginary_modes": false, "highest_frequency_cm-1": 631, "optical_frequencies_at_gamma_cm-1": [130, 145, 145, 187, 187, 271, 319, 362, 362, 410, 410, 456, 485, 486, 486, 489, 504, 518, 523, 523, 532], "highest_longitudinal_frequency_at_gamma_cm-1": 631, "frequencies_at_zone_boundary_cm-1": {"q = (1/2, 1/2, 0)": [72, 77, 79, 114, 135, 146, 149, 177, 276, 308, 355, 372, 401, 403, 460, 477, 483, 487, 514, 518, 528, 532, 538, 569], "q = (0, 0, 1)": [80, 80, 101, 146, 146, 164, 164, 165, 239, 269, 375, 375, 409, 409, 449, 487, 487, 502, 515, 522, 522, 531, 541, 625], "q = (1/2, 0, 1/2)": [81, 95, 101, 118, 141, 150, 243, 248, 271, 278, 309, 317, 410, 441, 454, 472, 490, 492, 493, 519, 526, 527, 578, 589]}, "dispersion_cm-1": {"(ζ, 0, 0)": {"ζ = 0": [0, 0, 0, 130, 145, 147, 187, 189, 271, 319, 362, 362, 410, 456, 458, 485, 485, 489, 496, 504, 518, 523, 532, 631], "ζ = 1/4*": [49, 57, 90, 123, 137, 152, 200, 204, 275, 311, 336, 344, 412, 455, 457, 473, 478, 499, 501, 514, 522, 524, 536, 623], "ζ = 1/2": [78, 89, 95, 124, 144, 148, 240, 252, 266, 284, 307, 318, 410, 435, 455, 476, 484, 491, 501, 516, 520, 544, 560, 600], "ζ = 3/4*": [83, 83, 99, 136, 145, 149, 195, 221, 244, 279, 342, 355, 408, 415, 452, 479, 482, 499, 508, 517, 521, 554, 556, 600], "ζ = 1": [80, 80, 101, 146, 146, 164, 164, 165, 239, 269, 375, 375, 409, 409, 449, 487, 487, 502, 515, 522, 522, 531, 541, 625]}, "(ζ, ζ, 0)": {"ζ = 0": [0, 0, 0, 130, 145, 147, 187, 189, 271, 319, 362, 362, 410, 456, 458, 485, 485, 489, 496, 504, 518, 523, 532, 631], "ζ = 1/8*": [26, 48, 74, 127, 139, 151, 179, 207, 274, 315, 337, 363, 407, 454, 463, 476, 479, 500, 501, 505, 521, 525, 531, 627], "ζ = 1/4": [50, 85, 107, 124, 125, 149, 166, 252, 259, 304, 312, 366, 405, 448, 456, 475, 475, 500, 507, 512, 520, 528, 534, 612], "ζ = 3/8*": [68, 85, 93, 113, 138, 152, 168, 180, 279, 306, 336, 369, 404, 419, 458, 476, 481, 490, 515, 517, 520, 526, 540, 587], "ζ = 1/2": [72, 77, 79, 114, 135, 146, 149, 177, 276, 308, 355, 372, 401, 403, 460, 477, 483, 487, 514, 518, 528, 532, 538, 569]}, "(0, 0, ζ)": {"ζ = 0": [0, 0, 0, 131, 145, 145, 187, 187, 271, 330, 362, 362, 410, 410, 485, 485, 485, 489, 494, 518, 523, 523, 532, 628], "ζ = 1/4*": [32, 32, 48, 130, 144, 144, 184, 184, 266, 323, 364, 364, 409, 409, 475, 486, 486, 491, 504, 518, 523, 523, 534, 627], "ζ = 1/2": [59, 59, 89, 130, 142, 142, 177, 177, 255, 304, 369, 369, 409, 409, 462, 486, 486, 495, 516, 517, 523, 523, 538, 626], "ζ = 3/4*": [75, 75, 102, 143, 143, 150, 169, 169, 244, 281, 373, 373, 409, 409, 453, 487, 487, 500, 516, 523, 523, 526, 541, 625], "ζ = 1": [80, 80, 101, 146, 146, 164, 164, 165, 239, 269, 375, 375, 409, 409, 449, 487, 487, 502, 515, 522, 522, 531, 541, 625]}}, "density_of_states": {"bin_width_cm-1": 40, "percent_of_modes": [0, 5, 7, 13, 4, 3, 5, 7, 5, 2, 8, 9, 16, 12, 3, 2]}, "mean_frequency_cm-1": 345, "mean_frequency_by_element_cm-1": {"Mg": 351, "Cd": 127, "Zn": 183, "O": 437}, "debye_temperature_of_the_mean_frequency_K": 662, "widest_gap_cm-1": 26, "branch_groups": [{"branches": 12, "range_cm-1": [0, 375], "kinetic_energy_percent": {"Mg": 31, "Cd": 24, "Zn": 23, "O": 22}}, {"branches": 12, "range_cm-1": [401, 631], "kinetic_energy_percent": {"O": 78, "Mg": 19}}], "zero_point_energy_meV_per_atom": 64.1, "vibrational_free_energy_meV_per_atom": {"50 K": 64, "100 K": 62, "200 K": 53, "298 K": 36, "600 K": -52, "1000 K": -225}, "vibrational_entropy_J_per_K_mol_atoms": {"50 K": 1.6, "100 K": 5.2, "200 K": 13.0, "298 K": 20.0, "600 K": 35.1, "1000 K": 47.3}, "isochoric_heat_capacity_J_per_K_mol_atoms": {"50 K": 3.3, "100 K": 7.7, "200 K": 15.2, "298 K": 19.3, "600 K": 23.3, "1000 K": 24.3}, "isochoric_specific_heat_at_298_K_J_per_g_K": 0.533, "mean_on_site_force_constant_N_per_m": {"Mg": 205, "Cd": 164, "Zn": 173, "O": 195}, "rms_displacement_along_one_axis_at_298_K_Å": {"Mg": 0.085, "Cd": 0.094, "Zn": 0.087, "O": 0.088}, "rms_displacement_along_one_axis_at_0_K_Å": {"Mg": 0.051, "Cd": 0.04, "Zn": 0.043, "O": 0.055}, "rms_displacement_by_axis_at_298_K_Å": {"Mg": {"c": 0.089, "perpendicular to c": 0.083}, "Cd": {"c": 0.099, "perpendicular to c": 0.092}, "Zn": {"c": 0.087, "perpendicular to c": 0.087}, "O": {"c": 0.091, "perpendicular to c": 0.086}}}, "structure": {"cell": {"a": 4.707, "c": 9.241}, "sites": [["Mg", "4d", 0, 0.5, 0.25], ["Cd", "2a", 0, 0, 0], ["Zn", "2b", 0, 0, 0.5], ["O", "8i", 0.2304, 0.2304, 0.3649]], "relaxed_in": "r²SCAN", "starting_structure": "a calculated one from the Alexandria database"}, "ground_state": {"method": "r²SCAN", "program": "dft", "energy_above_hull_meV_per_atom": 99, "magnetic_order": "none"}, "notes_on_the_results": {"notes": ["The zone's boundary is listed only where a wave doubles the cell. The softest mode there has 81% of its kinetic energy on Cd and 10% on O, and moves the atoms mostly perpendicular to c. Cd moves furthest."]}, "run_times": {"this_property": ["r²SCAN single point, 11 runs (8 atoms, 256 k-points): 10 to 22 s each on 4 vCPUs (AMD EPYC), summing to 3.4 min.", "r²SCAN single point, 67 runs: from 10 s (16 atoms, 128 k-points) to 29 s (32 atoms, 64 k-points) on 16 vCPUs, summing to 22 min.", "r²SCAN DFPT permittivity and Born charges with their ground state (8 atoms, 128 k-points, further k-points of its own for the field's response): 32 s on 4 vCPUs (AMD EPYC).", "phonopy, phonon spectrum and thermal properties from given force constants (8 atoms): 2 s on 4 vCPUs (Intel Xeon).", "phonopy, phonon density of states from given force constants (8 atoms): 2 s on 4 vCPUs (Intel Xeon).", "phonopy, phonon dispersion from given force constants (8 atoms): 1 s on 4 vCPUs (Intel Xeon).", "Together these used 6.2 vCPU-hours."]}}